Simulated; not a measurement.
{"formula": "Sr3CuNb2O9", "space_group": "C2/m", "property": "refractive index and optical absorption", "method": {"name": "r²SCAN by independent particles, moved to HSE06's gap, without excitons, local fields, phonons or spin–orbit coupling", "program": "dft", "known_error": "We have no test on magnets, and in our tests on 54 other crystals with direct gaps over 1.2 eV, it missed the refractive index measured below the gap by 3% on average."}, "notes": ["The onsets share the error of HSE06's gap. In our tests on nine magnetic oxides of copper, HSE06's gap was always wider than the measured one, by 1.4 eV on average.", "The remaining notes are on the crystal's structure and ground state.", "r²SCAN can choose the wrong magnetic order, or give one to a crystal that really has none."], "caution": "Some of these results are doubtful; see the notes after them.", "values": {"refractive_index_at_long_wavelengths": 2.0, "electronic_permittivity": 3.98, "refractive_index_at_589_nm": 2.03, "refractive_index_at_589_nm_by_polarisation": {"at 36° from a": 1.99, "at 40° from c": 2.04, "at 9° from b": 2.06}, "birefringence_at_long_wavelengths": 0.053, "birefringence_at_589_nm": 0.061, "abbe_number": 40, "onset_of_direct_absorption_at_1_per_μm_eV": 4.21, "onset_above_band_gap_eV": 0.29, "onset_of_direct_absorption_at_10_per_μm_eV": 4.73, "direct_absorption_at_589_nm_per_μm": 0, "efficiency_of_an_ideal_solar_cell_0.5_μm_thick_by_direct_absorption_percent": 0.0}, "structure": {"cell": {"a": 10.028, "b": 5.549, "c": 6.986, "beta": 93.66}, "sites": [["Sr", "2a", 0, 0, 0], ["Sr", "4i", 0.3315, 0, 0.6717], ["Cu", "2c", 0, 0, 0.5], ["Nb", "4i", 0.3425, 0, 0.1806], ["O", "2b", 0, 0.5, 0], ["O", "4e", 0.25, 0.25, 0], ["O", "4i", 0.1992, 0, 0.3435], ["O", "8j", 0.0632, 0.2461, 0.6828]], "relaxed_in": "r²SCAN", "starting_structure": "a calculated one from the Materials Project"}, "ground_state": {"method": "r²SCAN", "program": "dft", "energy_above_hull_meV_per_atom": 15, "magnetic_order": "antiferromagnetic"}, "notes_on_the_results": {"notes": ["Every transition is moved up by 2.72 eV, which makes the least direct gap 4.14 eV, as in HSE06. The band gap in HSE06 is 3.92 eV, and without phonons nothing is absorbed between the two.", "The transition across r²SCAN's least direct gap is forbidden or nearly so: its Kane energy 2|p|²/m is under 0.01 eV. No transition at that point up to 3.0 eV higher has a mean Kane energy of 1 eV.", "Some polarisation reaches 1 per μm at 4.19 eV, and each has done so by 4.67 eV. But they don't all reach it at once until 5.41 eV.", "Up to 11 eV, the mean ε₂, smoothed, has peaks of 0.58 at 4.8 eV and 5.9 at 7.9 eV.", "The shift exceeds the gap that it corrects, so the strength of the absorption near the edge is uncertain. Where that absorption is strong, the index is uncertain too, even at long wavelengths. In a magnet one shift for all transitions is crude, and those within an ion's own shell, which colour many such crystals, are missing.", "The remaining notes are on the crystal's structure and ground state.", "Without a U, the gap in r²SCAN of a compound with moments on an open d shell can be several times too narrow."]}, "run_times": {"this_property": ["HSE06 single point with band energies (30 atoms, 24 k-points, bands at 8 k-points, spin-polarised): 2.7 min on 16 vCPUs (AMD EPYC).", "r²SCAN single point with independent-particle optics, 2 runs (30 atoms, 144 k-points, spin-polarised): 2.3 min (1 k-point for the optics, 88 empty bands) and 82 min (136 empty bands) on 16 vCPUs (AMD EPYC).", "Together these used 23 vCPU-hours."]}}